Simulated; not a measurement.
{"formula": "CsAg2AtCl2", "space_group": "P2_1/m", "property": "relaxed structure and formation energy", "method": {"name": "r²SCAN+rVV10", "program": "our DFT code", "known_error": "On compounds with a large volume per atom in our tests, it missed measured formation enthalpies by 0.06 eV per atom and volumes by 1.7% on average."}, "notes": ["A learned potential took the relaxation's first steps, and DFT finished it. No distortion of lower symmetry was looked for, except any that an order of spins or orbitals brings, so the crystal may be unstable against one.", "The values with spin–orbit coupling rest on a further run, with no atom moved. All the others leave it out. In our tests on six compounds, our DFT code and VASP differed by 0.01 eV per atom on average in the coupling's effect on the formation energy.", "The hull is built from a list of measured and predicted phases of these elements, in the same method. Most of those were relaxed by a learned potential and then loosely by DFT, which in a few left the potential's cell as it was.", "A label such as Cl1 counts that element's sites, in the structure's order.", "Our list of phases has no other structure of this formula, so none was compared.", "Nearly all the compounds of At from which the hull is built are copies of like elements' compounds, so a missing competing phase is likelier than usual.", "Spin–orbit coupling, left out unless a result names it, is strong in At. In our r²SCAN tests it raised four astatides' formation energies by 0.2 eV per At atom, lowered KAtF₄'s by as much, and narrowed the astatides' gaps by up to 0.9 eV.", "Astatine has no stable isotope, so this crystal is radioactive.", "r²SCAN+rVV10 puts Cu's and Ag's filled d levels too high, so such a compound's gap is typically 1 to 2 eV too narrow, and can close.", "With spin–orbit coupling a gap in r²SCAN+rVV10 is usually too narrow, so it needn't be nearer the real one than the gap without."], "structure": {"cell": {"a": 7.523, "b": 5.786, "c": 9.255, "beta": 108.86}, "sites": [["Cs", "2e", 0.1711, 0.25, 0.3783], ["Ag", "4f", 0.3939, 0.5016, 0.8442], ["At", "2e", 0.7545, 0.25, 0.9303], ["Cl", "2e", 0.0938, 0.25, 0.7221], ["Cl", "2e", 0.6358, 0.25, 0.398]], "relaxed_in": "r²SCAN+rVV10", "before_relaxation": {"source": "a guess, made by putting other elements into another crystal's structure, with its cell estimated from like compounds, by learned potentials and a fit to DFT's volumes", "space_group": "P2_1/m", "cell": {"a": 7.713, "b": 5.858, "c": 9.565, "beta": 110.08}, "sites": [["Cs", "2e", 0.1719, 0.25, 0.3869], ["Ag", "4f", 0.3934, 0.5019, 0.8451], ["At", "2e", 0.7559, 0.25, 0.9397], ["Cl", "2e", 0.0997, 0.25, 0.7238], ["Cl", "2e", 0.6222, 0.25, 0.387]]}}, "values": {"formation_energy_eV_per_atom": -1.06, "energy_above_hull_meV_per_atom": 2, "band_gap_eV": 2.24, "gap_is_direct": false, "least_direct_gap_eV": 2.26, "density_g_per_cm3": 5.48, "volume_Å3_per_atom": 31.77, "magnetic_order": "none", "formation_energy_with_spin_orbit_eV_per_atom": -1.035, "band_gap_with_spin_orbit_eV": 1.84, "least_direct_gap_with_spin_orbit_eV": 1.84, "dimensions_of_bonding": 3, "is_polar": false, "nearest_neighbours_Å": {"Ag–Cl": 2.61, "Ag–At": 2.95, "Cs–Cl": 3.41}, "neighbours": {"Cs": "7 Cl (6 at 3.41 to 3.58 and 1 at 4.09 Å), 3 At (2 at 4.23 and 1 at 4.31 Å) and 4 Ag (2 at 4.33 and 2 at 4.34 Å)", "Ag": "2 Cl at 2.61 and 2.62 Å, 3 Ag (1 at 2.81, 1 at 2.87 and 1 at 2.91 Å) and 2 At at 2.95 and 3.03 Å [AgCl₂At₂, with angles of 96 to 124°]", "At": "4 Ag (2 at 2.95 and 2 at 3.03 Å) and 3 Cs (2 at 4.23 and 1 at 4.31 Å)", "Cl1": "2 Ag at 2.62 Å (68° apart) and 3 Cs (1 at 3.41 and 2 at 3.46 Å)", "Cl2": "2 Ag at 2.61 Å (67° apart) and 4 Cs (1 at 3.44, 2 at 3.58 and 1 at 4.09 Å)"}, "lowest_mixture_of_other_formulas": [{"formula": "CsAgCl2", "space_group": "Cmcm", "share_of_atoms": 0.667, "formation_energy_eV_per_atom": -1.518, "structure_is_from": "the Materials Project"}, {"formula": "AgAt", "space_group": "P6_3mc", "share_of_atoms": 0.333, "formation_energy_eV_per_atom": -0.152, "structure_is_by_analogy": true}], "energy_above_that_mixture_meV_per_atom": 2}, "notes_on_the_results": {"notes": ["The formation energy is relative to bcc Cs, fcc Ag, solid At₂ (a calculated form, as the solid has never been made) and Cl₂ molecules.", "The relaxed crystal is itself among the listed phases, one built by analogy with a form of CsAg₂ICl₂.", "No moments survive from a start with parallel spins.", "The band gap is indirect, from the zone-boundary point k = (0.5, 0, 0) to Γ. The least direct gap lies at Γ. Here k is in the reciprocal axes of the conventional cell."]}, "run_times": {"relaxation_and_ground_state": ["The learned potential PET-MAD, first guess at the structure, which DFT may not use (12 atoms): 10 s on 4 vCPUs (AMD EPYC).", "Our DFT code, r²SCAN+rVV10 single point, 2 runs (12 atoms): 35 s (18 k-points) and 2.1 min (24 k-points, spin-polarised) on 4 vCPUs (Intel Xeon).", "Our DFT code, r²SCAN+rVV10 single point (12 atoms, 96 k-points): 18 s on 16 vCPUs (Intel Xeon).", "Our DFT code, r²SCAN+rVV10 relaxation (12 atoms, 24 k-points, 14 steps): 2.2 min on 16 vCPUs (Intel Xeon).", "Our DFT code, r²SCAN+rVV10 single point with band energies (12 atoms, 24 k-points, bands at 70 k-points): 17 s on 16 vCPUs (Intel Xeon).", "Our DFT code, r²SCAN+rVV10 single point with band energies (12 atoms, 24 k-points, bands at 21 k-points): 72 s on 4 vCPUs (Intel Xeon).", "Our DFT code, r²SCAN+rVV10+SOC single point with band energies, 2 runs (12 atoms, 18 k-points): 67 s (bands at 13 k-points) and 18 min (with a search for the band edges over many further k-points) on 16 vCPUs (Intel Xeon).", "Together these used 6.0 vCPU-hours."]}}